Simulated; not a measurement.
{"formula": "CsTcBr6", "space_group": "C2/m", "property": "electric field gradients and quadrupole couplings", "method": {"name": "r²SCAN+rVV10", "program": "dft", "known_error": "In our tests on 74 crystals, none a known magnet or with a U, 83 quadrupole couplings lay typically 10% from the measured ones, but small ones can be far off, and in four salts with nearly degenerate d orbitals Fe's Mössbauer splittings were mostly 1.6 to 3 times too large."}, "notes": ["The gradients are for atoms at rest. Vzz is the tensor's principal value of largest size. A coupling is the size of eQVzz/h, for the isotope's tabulated quadrupole moment Q (Stone, IAEA, INDC(NDS)-0833, 2021). A site's number counts its element's sites in the structure's order.", "The gradients are those of the magnetic state, whose order, uneven filling of the orbitals or slight distortion can give a site a gradient or an asymmetry that the structure's symmetry forbids. Where it makes a site's atoms differ, the largest is given. An NQR line leaves out the hyperfine field of that order, which would split it.", "The remaining notes are on the crystal's structure and ground state.", "Without a U, r²SCAN+rVV10 can turn an insulating oxide or halide with moments into a metal.", "r²SCAN+rVV10 can give a metal moments that are too large, or that the real one lacks, and can choose the wrong order."], "caution": "Some of these results are doubtful; see the notes after them.", "values": {"sites": {"Cs": {"Vzz_1e21_V_per_m2": 3.77, "asymmetry": 0.39, "isotope": "133Cs", "quadrupole_coupling_size_MHz": 0.313, "highest_NQR_line_MHz": 0.066}, "Tc": {"Vzz_1e21_V_per_m2": 2.69, "asymmetry": 0.69, "isotope": "99Tc", "quadrupole_coupling_size_MHz": 8.38, "highest_NQR_line_MHz": 1.34}, "Br1": {"Vzz_1e21_V_per_m2": -29.4, "asymmetry": 0.49, "Vzz_axis": "at 90° to its shortest bond (to Tc)", "isotope": "79Br", "quadrupole_coupling_size_MHz": 219, "highest_NQR_line_MHz": 114}, "Br2": {"Vzz_1e21_V_per_m2": 31.3, "asymmetry": 0.31, "Vzz_axis": "towards a neighbouring Tc", "isotope": "79Br", "quadrupole_coupling_size_MHz": 234, "highest_NQR_line_MHz": 119}}}, "structure": {"cell": {"a": 10.857, "b": 6.996, "c": 8.914, "beta": 126.31}, "sites": [["Cs", "2a", 0, 0, 0], ["Tc", "2d", 0, 0.5, 0.5], ["Br", "4i", 0.2812, 0, 0.5212], ["Br", "8j", 0.1294, 0.2488, 0.7465]], "relaxed_in": "r²SCAN+rVV10", "starting_structure": "a calculated one from the Alexandria database"}, "ground_state": {"method": "r²SCAN+rVV10", "program": "dft", "energy_above_hull_meV_per_atom": 97, "magnetic_order": "ferromagnetic"}, "notes_on_the_results": {"notes": ["By Löwdin's projections, Br1's p orbital along the axis of Vzz holds 1.89 electrons, and the two across it 1.65 each on average; Br2's p orbital along the axis of Vzz holds 1.58 electrons, and the two across it 1.84 each on average. These counts move charge from anions to cations, so they compare only between sites with like neighbours, and to about 0.03 electron. In our tests such counts followed large changes of a gradient, but not always those of about 10%.", "At Cs and Tc, a coarser mesh of k-points may change the gradient by up to a quarter, or by 0.04 × 10²¹ V/m² where it is small."]}, "run_times": {"this_property": ["r²SCAN+rVV10 single point with electric field gradients, 2 runs (8 atoms, spin-polarised): 52 s (700 k-points) and 1.7 min (1,521 k-points) on 16 vCPUs (Intel Xeon).", "r²SCAN+rVV10 single point (8 atoms, 384 k-points, spin-polarised): 64 s on 16 vCPUs (Intel Xeon).", "Together these used 58 vCPU-minutes."]}}